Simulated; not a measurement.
{"formula": "Sr3SbN", "space_group": "Pm-3m", "property": "relaxed structure and formation energy", "method": {"name": "r²SCAN+rVV10", "program": "dft", "known_error": "On compounds with a large volume per atom in our tests, it missed measured formation enthalpies by 0.06 eV per atom and volumes by 1.7% on average."}, "notes": ["A learned potential took the relaxation's first steps, and DFT finished it. No distortion of lower symmetry was looked for, except any that an order of spins or orbitals brings, so the crystal may be unstable against one.", "The values with spin–orbit coupling rest on a further run, with no atom moved. All the others leave it out.", "The hull is built from a list of measured and predicted phases of these elements, in the same method. Most of those were relaxed by a learned potential and then loosely by DFT, which in a few left the potential's cell as it was.", "The formation energy is relative to fcc Sr (ferromagnetic in r²SCAN+rVV10, unlike the real metal; the moments lower it by about 8 meV per atom), rhombohedral Sb and N₂ molecules.", "Without spin–orbit coupling, a narrow gap in r²SCAN+rVV10 of a compound of Sb, Te, Hg or Tl can be too wide as well as too narrow."], "caution": "Some of these results are doubtful; see the notes after them.", "values": {"formation_energy_eV_per_atom": -1.17, "energy_above_hull_meV_per_atom": 0, "cohesive_energy_eV_per_atom": 3.85, "band_gap_eV": 0.51, "gap_is_direct": true, "least_direct_gap_eV": 0.51, "density_g_per_cm3": 4.81, "volume_Å3_per_atom": 27.52, "magnetic_order": "none", "formation_energy_with_spin_orbit_eV_per_atom": -1.17, "band_gap_with_spin_orbit_eV": 0.47, "least_direct_gap_with_spin_orbit_eV": 0.47, "dimensions_of_bonding": 3, "is_polar": false, "nearest_neighbours_Å": {"Sr–N": 2.58, "Sr–Sb": 3.65}, "neighbours": {"Sr": "2 N at 2.58 Å (180° apart), 8 Sr at 3.65 Å and 4 Sb at 3.65 Å", "Sb": "12 Sr at 3.65 Å [cuboctahedron]", "N": "6 Sr at 2.58 Å [NSr₆ octahedron]"}, "lowest_mixture_of_other_formulas": [{"formula": "Sr7Sb3N2", "space_group": "I4/mmm", "share_of_atoms": 0.8, "formation_energy_eV_per_atom": -1.15, "structure_is_from": "Alexandria"}, {"formula": "Sr2N", "space_group": "R-3m", "share_of_atoms": 0.2, "formation_energy_eV_per_atom": -0.724, "structure_is_from": "the Materials Project"}], "energy_above_that_mixture_meV_per_atom": -105}, "structure": {"cell": {"a": 5.163}, "sites": [["Sr", "3c", 0, 0.5, 0.5], ["Sb", "1a", 0, 0, 0], ["N", "1b", 0.5, 0.5, 0.5]], "relaxed_in": "r²SCAN+rVV10", "before_relaxation": {"source": "a calculated one from the Materials Project", "space_group": "Pm-3m", "cell": {"a": 5.195}, "sites": [["Sr", "3c", 0, 0.5, 0.5], ["Sb", "1a", 0, 0, 0], ["N", "1b", 0.5, 0.5, 0.5]]}}, "measured": ["The measured optical gap is 1.15 eV, at an unstated temperature, by diffuse reflectance, on a powder, taken here to be of the form with space group Pm-3m (Gäbler et al., Zeitschrift für anorganische und allgemeine Chemie, 2004)."], "notes_on_the_results": {"notes": ["With a gap as narrow as this crystal's, r²SCAN+rVV10 can put the wrong valley lowest, as it does in Ge.", "Learned potentials relaxed some other structures of this formula and put them higher, and DFT didn't calculate them, so one may still be lower. The nearest is in space group P6_3/mmc, and is estimated to lie about 45 meV per atom higher.", "The relaxed crystal is itself among the listed phases, one from the Materials Project, and the Materials Project or the COD lists a sample in its space group.", "No moments survive from a start with parallel spins.", "The band gap is direct, at Γ."]}, "run_times": {"relaxation_and_ground_state": ["r²SCAN+rVV10 single point, 3 runs (5 atoms): from 3 s (7×7×7 k-mesh) to 14 s (5×5×5 k-mesh, spin-polarised) on 4 vCPUs, summing to 25 s.", "r²SCAN+rVV10 relaxation (5 atoms, 128 k-points, 4 steps): 14 s on 4 vCPUs (Intel Xeon).", "r²SCAN+rVV10 single point with band energies, 2 runs (5 atoms, 256 k-points): 4 s (bands at 44 k-points) and 5 s (bands at 2 k-points) on 4 vCPUs.", "r²SCAN+rVV10+SOC single point with band energies (5 atoms, 5×5×5 k-mesh, bands at 7 k-points): 29 s on 4 vCPUs (Intel Xeon).", "Together these used 5.1 vCPU-minutes."]}}